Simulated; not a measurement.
{"formula": "KHgUBr6", "space_group": "P-31c", "property": "Bader charges", "method": {"name": "r²SCAN+U (U = 1 eV on uranium), with Bader's analysis of the density", "program": "our DFT code", "known_error": "In our tests on over 100 crystals, our DFT code's and VASP's mean charges of an element differed by 0.01 e in the median, and by about 0.3 e at most, in perchlorates, where our DFT code's match a calculation with all the electrons."}, "notes": ["A Bader charge is not an oxidation state: in a salt it's usually smaller, and in an alloy it also counts how the atoms share the space.", "Our own script averages the atoms' charges, and gives any maximum of the density on a bond between two like atoms of a non-metal or metalloid to those atoms.", "The values leave out spin–orbit coupling.", "The remaining notes are on the crystal's structure and ground state.", "The ground state's moments on uranium are the spins alone, without the orbital moments that spin–orbit coupling brings. The real moments on uranium, and their order, may be quite different, or they may vanish.", "In our tests on UO₂, CeO₂ and CeF₃, the gap in r²SCAN+U was about 1 to 3 eV too narrow (against the measured gaps in Chen and Kaltsoyannis, J. Phys. Chem. C 126, 11426, 2022; Lukens et al., Chemical Science, 2023; and Itoh et al., Journal of Luminescence, 2009).", "With spin–orbit coupling a gap in r²SCAN+U is usually too narrow, so it needn't be nearer the real one than the gap without.", "r²SCAN+U can choose the wrong magnetic order, or give one to a crystal that really has none."], "caution": "The crystal's structure or ground state is in some doubt; see the notes after the results.", "structure": {"cell": {"a": 8.155, "c": 13.298}, "sites": [["K", "2c", "1/3", "2/3", 0.25], ["Hg", "2b", 0, 0, 0], ["U", "2d", "2/3", "1/3", 0.25], ["Br", "12i", 0.0594, 0.3984, 0.6324]], "relaxed_in": "r²SCAN+U (U = 1 eV on uranium)", "starting_structure": "a calculated one from the Alexandria database"}, "values": {"mean_charges_e": {"K": 0.88, "Hg": 0.1, "U": 2.29, "Br": -0.54}, "mean_basin_volumes_Å3": {"K": 23.5, "Hg": 42.5, "U": 18.9, "Br": 42.2}}, "ground_state": {"method": "r²SCAN+U", "program": "our DFT code", "energy_above_hull_meV_per_atom": 132, "magnetic_order": "antiferromagnetic"}, "notes_on_the_results": {"notes": ["The basins leave out 12% of the cell, where the density is under 0.001 electrons per bohr³.", "The remaining notes are on the crystal's structure and ground state.", "The ground state's band edges weren't searched for again with spin–orbit coupling, so its gap with that may be too wide."]}, "run_times": {"this_property": ["Our DFT code, r²SCAN+U single point with Bader charges (36 atoms, 54 k-points, spin-polarised): 79 s on 16 vCPUs (AMD EPYC)."]}}